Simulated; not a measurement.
{"formula": "K3(O2)2Cl", "space_group": "Immm", "property": "effective masses", "method": {"name": "r²SCAN without spin–orbit coupling or phonons, as the bare bands' conductivity masses, averaged over each edge's carriers at 300 K", "program": "The DFT code and BoltzTraP2 26.3.1"}, "notes": ["A carrier's mass is the harmonic mean over directions.", "The distance to the next band is the least at one k-point, among the states within 0.1 eV of the edge.", "A density-of-states mass is that of one band with both spins which would hold as many carriers.", "The moments are held in their order, which a real crystal may have lost at 300 K. Another order, even of nearly the same energy, can halve or double a heavy mass.", "Values are capped at 50 mₑ. A heavier mass is only rough, and the interpolation's noise can make it far too light.", "Coordinates of k are in the reciprocal axes of the conventional cell.", "The remaining notes are on the crystal's structure and ground state.", "Where the moments lie on non-metals, the gap in r²SCAN can be far narrower than a hybrid functional's.", "r²SCAN can choose the wrong magnetic order, or give one to a crystal that really has none."], "caution": "Some of these results are doubtful; see the notes after them.", "structure": {"cell": {"a": 4.021, "b": 4.256, "c": 19.724}, "sites": [["K", "2a", 0, 0, 0], ["K", "4i", 0, 0, 0.3356], ["Cl", "2c", 0.5, 0.5, 0], ["O", "4i", 0, 0, 0.1344], ["O", "4i", 0, 0, 0.202]], "relaxed_in": "r²SCAN", "starting_structure": "a calculated one from the Alexandria database"}, "values": {"electron_mass_mₑ": 9.7, "electron_masses_by_direction_mₑ": {"along a": 4.3, "along b": 15, "along c": "over 50"}, "electron_density_of_states_mass_mₑ": 8.5, "effective_density_of_conduction_states_at_300_K_per_cm3": 6.2e+20, "conduction_bottom_at": "zone-boundary point k = (0.5, 0.5, 0)", "distance_to_the_next_conduction_band_of_its_spin_eV": 0.0, "distance_to_the_conduction_bottom_of_the_other_spin_eV": 3.35, "hole_mass_mₑ": 7.3, "hole_masses_by_direction_mₑ": {"along b": 3.3, "along a": 16, "along c": 21}, "hole_density_of_states_mass_mₑ": 4.7, "effective_density_of_valence_states_at_300_K_per_cm3": 2.6e+20, "valence_top_at": "Γ", "distance_to_the_next_valence_band_of_its_spin_eV": 0.12, "distance_to_the_valence_top_of_the_other_spin_eV": 0.56}, "ground_state": {"method": "r²SCAN", "program": "dft", "energy_above_hull_meV_per_atom": 39, "magnetic_order": "ferromagnetic", "kind_of_order_is_decided_in_this_method": false}, "notes_on_the_results": {"notes": ["Electrons, whose edge lies at the zone-boundary point k = (0.5, 0.5, 0): 4.31 mₑ along a, 15.2 along b and 76 along c, with a harmonic mean of 9.66. Their density-of-states mass, that of one band with both spins which would hold as many carriers as all their valleys do, is 8.50 mₑ. At the edge's own wavevector, the next band of its spin lies 0.10 eV higher. Among the states within 0.1 eV of the edge, that vertical distance falls to zero. The other spin's edge lies about 3.35 eV higher.", "The gap of these bands, 0.43 eV, is well under HSE06's, 2.13, so their edges may be other states than the real ones, or have other shapes.", "The remaining notes are on the crystal's structure and ground state.", "The crystal's relaxation began in space group C2/m with 8 atoms in the primitive cell, and ended within 0.03 Å of the higher symmetry of space group Immm.", "The magnetic order is undecided, since the lowest states are too close to rank with confidence."], "on_the_method": {"known_error": "We have no test on magnets or on bands as narrow as its electrons' and holes', whose masses depend strongly on the functional, and whose real carriers often hop as small polarons."}}, "run_times": {"this_property": ["r²SCAN single point with band energies, 5 runs (8 atoms, 240 k-points, spin-polarised): from 12 s (bands at 95 k-points) to 29 s (bands at 295 k-points) on 16 vCPUs (Intel Xeon), summing to 1.7 min.", "BoltzTraP2, band interpolation and Boltzmann transport (8 atoms, 4 bands, 471 irreducible k-points): 7 s on 4 vCPUs (Intel Xeon).", "Together these used 28 vCPU-minutes."]}}